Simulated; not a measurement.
{"material": "amorphous Sm₀.₆Ta₀.₄O₁.₉ on InP", "family": "amorphous insulators on silicon, germanium and other cubic channels", "design": {"channel": "InP", "host": "Sm", "guest": "Ta", "share": 0.4, "nitrogen": 0}, "what": "one cell of amorphous Sm₀.₆Ta₀.₄O₁.₉", "formula": "Sm19Ta13O61", "method": "Quenched from the melt with the learned potential PET-MAD, which also gave the vibrations, and relaxed with its cell in r²SCAN (our DFT code). The gap with vibrations is from one snapshot, so its difference from the gap at rest is noisy. A gap is at Γ. It passes over one filled level for every 20 anions, and up to as many empty ones that are spread over fewer than ten atoms. The optical permittivity is from r²SCAN in VASP.", "check_against_measurements": {"summary": "This method failed its check, against internal photoemission from one group on 12 channels and photoemission from seven groups on silicon. Between channels, a change in the insulator's conduction edge over the channel's valence edge was 0.68 eV off (root mean square), where 0.5 was allowed and predicting no change gives 0.70. A change of insulator was 0.69 eV off for electrons, against 0.64, and 0.87 for holes, against 0.92. Without silica, both were about twice as far off as predicting no change. Against internal photoemission, the conduction edges of insulators other than silica lay 0.5 eV too low on silicon, on average, and 0.5 eV too high on germanium. Barriers for holes were 0.7 eV too high on average, and Al₂O₃'s and HfO₂'s on silicon 0.9 to 2.3 eV too high. Nine of the alloy channels weren't compared, SiGe among them. The channel's gap, which the barrier for electrons subtracts, is unchecked, as are the density, the permittivity and the bonds.", "properties": {}}, "known_limit": "Where our DFT code holds a lanthanide's 4f shell in the core, it uses pslibrary's PAW files with an added f projector. That projector was set by agreement with VASP, so a repeat in VASP isn't wholly independent.", "caveats": ["The learned potential treated Sm as Y. DFT has Sm with its 4f shell in the core, so the edges leave out any 4f levels.", "By our own rule, a cell is partly crystallised if its cations' strongest Bragg peak is over half a perfect crystal's. Glassy ones have 0.15 to 0.4 of it, and some lie between.", "The hybrid's gaps of these glasses can miss those of real films by about 2 eV either way. Silica's is 9.9 eV against a measured 8.9 (Afanas'ev and Stesmans, 2000)."], "quench_ps": 13.8, "partly_crystallised": false, "density_g_cm3": 7.29, "optical_permittivity_zz": 3.849, "gap_ev": {"r2scan": 4.344, "hse06": 5.338, "dielectric_dependent_pbe0": 6.191, "dielectric_dependent_pbe0_with_vibrations": 6.015}, "cations": {"Sm": {"anions_around": 6.579, "median_bond_angstrom": 2.374}, "Ta": {"anions_around": 5.692, "median_bond_angstrom": 1.982}}, "largest_force_left_ev_angstrom": 0.039, "structure_from_learned_potential": {"lattice_angstrom": [[11.023, 0.0, 0.0], [0.0, 11.023, 0.0], [0.0, 0.0, 11.023]], "sites_fractional": [["O", 0.4443, 0.5089, 0.3325], ["Sm", 0.4272, 0.0465, 0.845], ["O", 0.3582, 0.3464, 0.0043], ["Sm", 0.6228, 0.6143, 0.371], ["O", 0.3346, 0.0999, 0.0154], ["O", 0.7445, 0.4528, 0.7857], ["O", 0.3274, 0.9231, 0.2846], ["Ta", 0.1089, 0.3578, 0.5289], ["Sm", 0.1366, 0.855, 0.2825], ["Sm", 0.1905, 0.314, 0.1617], ["O", 0.1009, 0.0284, 0.7096], ["O", 0.8182, 0.916, 0.8121], ["O", 0.3932, 0.9586, 0.5142], ["Sm", 0.3176, 0.5781, 0.4894], ["O", 0.9801, 0.8915, 0.1505], ["O", 0.1147, 0.7502, 0.844], ["O", 0.4941, 0.4708, 0.7774], ["Ta", 0.9466, 0.0283, 0.7676], ["O", 0.7343, 0.9088, 0.1743], ["Sm", 0.2926, 0.1061, 0.3897], ["O", 0.826, 0.4339, 0.0181], ["O", 0.8948, 0.1768, 0.8223], ["O", 0.1417, 0.9622, 0.4477], ["O", 0.1124, 0.1241, 0.2523], ["O", 0.7609, 0.6938, 0.7758], ["Ta", 0.4554, 0.1927, 0.0824], ["O", 0.9772, 0.7693, 0.6041], ["O", 0.2472, 0.4243, 0.6117], ["Ta", 0.4551, 0.8595, 0.3798], ["O", 0.9524, 0.4563, 0.257], ["Sm", 0.0817, 0.6024, 0.6951], ["Sm", 0.9846, 0.3483, 0.8707], ["Sm", 0.9941, 0.1029, 0.43], ["O", 0.8244, 0.142, 0.1685], ["O", 0.9649, 0.5478, 0.8495], ["O", 0.0712, 0.5458, 0.4862], ["O", 0.5244, 0.0442, 0.1576], ["Ta", 0.6252, 0.5804, 0.7363], ["O", 0.2293, 0.6775, 0.3376], ["Sm", 0.9955, 0.0893, 0.0931], ["O", 0.3254, 0.8995, 0.7844], ["O", 0.1588, 0.1955, 0.515], ["Sm", 0.3394, 0.6288, 0.1722], ["O", 0.4689, 0.7172, 0.4756], ["O", 0.9005, 0.7118, 0.023], ["Ta", 0.8474, 0.7862, 0.2366], ["O", 0.679, 0.2552, 0.6142], ["O", 0.9481, 0.2945, 0.4513], ["O", 0.9972, 0.6998, 0.2799], ["Sm", 0.3426, 0.7098, 0.8317], ["O", 0.7036, 0.4263, 0.3605], ["O", 0.5324, 0.7302, 0.739], ["O", 0.9941, 0.4006, 0.6589], ["O", 0.1773, 0.5128, 0.1614], ["Sm", 0.6088, 0.2933, 0.7907], ["O", 0.3663, 0.2411, 0.2343], ["Ta", 0.8168, 0.5803, 0.9329], ["O", 0.7887, 0.7356, 0.4027], ["O", 0.5631, 0.1842, 0.9489], ["O", 0.5018, 0.7445, 0.246], ["O", 0.2469, 0.5312, 0.8322], ["Ta", 0.0809, 0.5454, 0.3075], ["O", 0.179, 0.3939, 0.3622], ["O", 0.6979, 0.8637, 0.5906], ["Ta", 0.3141, 0.3716, 0.8331], ["O", 0.598, 0.9539, 0.3685], ["Sm", 0.5957, 0.0823, 0.5365], ["O", 0.6121, 0.2528, 0.184], ["O", 0.1801, 0.7747, 0.0888], ["Sm", 0.5225, 0.3262, 0.3479], ["O", 0.0337, 0.2746, 0.051], ["Sm", 0.5916, 0.7673, 0.0686], ["Sm", 0.2175, 0.8942, 0.6211], ["O", 0.414, 0.2411, 0.7654], ["O", 0.903, 0.9224, 0.369], ["Sm", 0.803, 0.3459, 0.1979], ["O", 0.4179, 0.6939, 0.0117], ["O", 0.2495, 0.6976, 0.6323], ["O", 0.4529, 0.194, 0.4664], ["O", 0.7345, 0.6662, 0.1912], ["O", 0.6475, 0.6116, 0.9496], ["Ta", 0.6592, 0.865, 0.7705], ["O", 0.0213, 0.9682, 0.9301], ["O", 0.5765, 0.894, 0.9171], ["O", 0.1703, 0.2922, 0.8334], ["Ta", 0.0494, 0.8039, 0.9881], ["Ta", 0.8556, 0.8496, 0.5246], ["Sm", 0.7998, 0.3881, 0.5481], ["O", 0.8885, 0.0163, 0.5926], ["O", 0.7085, 0.1531, 0.3807], ["O", 0.6559, 0.55, 0.5719], ["O", 0.5918, 0.0227, 0.7265], ["Ta", 0.6764, 0.07, 0.2351]]}, "structure_after_r2scan": {"lattice_angstrom": [[10.982, 0.178, -0.247], [0.178, 11.377, 0.165], [-0.247, 0.165, 11.286]], "sites_fractional": [["O", 0.4504, 0.5168, 0.3373], ["Sm", 0.4231, 0.0428, 0.8423], ["O", 0.4046, 0.3526, 0.9587], ["Sm", 0.6347, 0.6136, 0.3644], ["O", 0.3341, 0.1158, 0.0038], ["O", 0.7382, 0.4529, 0.7844], ["O", 0.3265, 0.91, 0.2944], ["Ta", 0.1024, 0.3513, 0.5301], ["Sm", 0.1294, 0.8473, 0.2971], ["Sm", 0.1566, 0.3268, 0.1791], ["O", 0.104, 0.0125, 0.7144], ["O", 0.8255, 0.9048, 0.8038], ["O", 0.4042, 0.96, 0.5128], ["Sm", 0.3359, 0.5625, 0.5069], ["O", 0.9695, 0.8844, 0.1543], ["O", 0.1206, 0.7384, 0.8585], ["O", 0.4889, 0.5003, 0.7367], ["Ta", 0.9499, 0.0157, 0.7676], ["O", 0.7249, 0.9183, 0.1815], ["Sm", 0.2912, 0.1025, 0.381], ["O", 0.8195, 0.4457, 0.0137], ["O", 0.9018, 0.1567, 0.8273], ["O", 0.1456, 0.9693, 0.4488], ["O", 0.1073, 0.129, 0.251], ["O", 0.7728, 0.6857, 0.7676], ["Ta", 0.4533, 0.2098, 0.0629], ["O", 0.9836, 0.7742, 0.6045], ["O", 0.2338, 0.4146, 0.6362], ["Ta", 0.4663, 0.8602, 0.3867], ["O", 0.9792, 0.4399, 0.2537], ["Sm", 0.0787, 0.5956, 0.6972], ["Sm", 0.9581, 0.344, 0.8696], ["Sm", 0.9879, 0.1041, 0.4238], ["O", 0.8274, 0.1335, 0.1873], ["O", 0.9621, 0.5403, 0.8472], ["O", 0.0483, 0.5333, 0.4906], ["O", 0.5128, 0.0645, 0.1667], ["Ta", 0.6375, 0.5847, 0.7165], ["O", 0.2209, 0.6674, 0.3616], ["Sm", 0.9878, 0.0837, 0.0864], ["O", 0.3366, 0.8817, 0.7883], ["O", 0.1602, 0.1959, 0.5129], ["Sm", 0.3392, 0.6394, 0.1879], ["O", 0.4734, 0.7182, 0.4772], ["O", 0.9098, 0.7077, 0.0094], ["Ta", 0.8424, 0.8009, 0.2473], ["O", 0.6686, 0.2573, 0.6246], ["O", 0.9502, 0.2977, 0.4463], ["O", 0.9876, 0.6936, 0.2871], ["Sm", 0.3648, 0.6872, 0.8313], ["O", 0.7104, 0.4248, 0.3496], ["O", 0.5457, 0.735, 0.7286], ["O", 0.9883, 0.3826, 0.6589], ["O", 0.1801, 0.5222, 0.1813], ["Sm", 0.5875, 0.3053, 0.7955], ["O", 0.3602, 0.2681, 0.203], ["Ta", 0.8198, 0.5903, 0.9275], ["O", 0.7842, 0.7518, 0.406], ["O", 0.5666, 0.1696, 0.9425], ["O", 0.5104, 0.7552, 0.2538], ["O", 0.2449, 0.5254, 0.835], ["Ta", 0.0808, 0.5505, 0.3213], ["O", 0.1924, 0.4045, 0.3879], ["O", 0.6999, 0.8648, 0.5916], ["Ta", 0.2936, 0.3666, 0.8138], ["O", 0.6011, 0.9624, 0.3695], ["Sm", 0.5939, 0.0874, 0.5374], ["O", 0.6149, 0.2553, 0.1684], ["O", 0.18, 0.7775, 0.1059], ["Sm", 0.5215, 0.3279, 0.3299], ["O", 0.9973, 0.2765, 0.062], ["Sm", 0.5924, 0.7729, 0.0694], ["Sm", 0.2269, 0.8832, 0.6213], ["O", 0.3984, 0.2415, 0.749], ["O", 0.9091, 0.9208, 0.3749], ["Sm", 0.8143, 0.3427, 0.1889], ["O", 0.4187, 0.6906, 0.0227], ["O", 0.2524, 0.6852, 0.6357], ["O", 0.4467, 0.2017, 0.4529], ["O", 0.7463, 0.6787, 0.1918], ["O", 0.6511, 0.6289, 0.9402], ["Ta", 0.6603, 0.8627, 0.7674], ["O", 0.0241, 0.9558, 0.9317], ["O", 0.5844, 0.8924, 0.911], ["O", 0.16, 0.2952, 0.8639], ["Ta", 0.0547, 0.7969, 0.9905], ["Ta", 0.8553, 0.855, 0.528], ["Sm", 0.7955, 0.3788, 0.5469], ["O", 0.8864, 0.0151, 0.592], ["O", 0.6992, 0.1637, 0.3789], ["O", 0.6746, 0.5537, 0.5609], ["O", 0.5872, 0.0119, 0.7225], ["Ta", 0.6684, 0.0774, 0.2392]]}, "run_times": ["r²SCAN and HSE06 on the channel's crystal in our DFT code (8 atoms): 28 s on 16 vCPUs (AMD EPYC).", "melt, quench and vibrations of the glass with PET-MAD, 6 runs (93 atoms): 1,386 to 1,501 s each on 4 vCPUs (AMD EPYC).", "r²SCAN relaxation of the glass in our DFT code, 6 runs (93 atoms): 155 to 933 s each on 16 vCPUs (AMD EPYC, Intel Xeon).", "levels of the glass in our DFT code, once with HSE06 and twice with dielectric-dependent PBE0, 6 runs (93 atoms): 198 to 243 s each on 16 vCPUs (AMD EPYC).", "melt and quench of the insulator on the channel with PET-MAD, 10 runs (233 atoms): 555 to 1,414 s each on 16 vCPUs (AMD EPYC, Intel Xeon).", "r²SCAN relaxation of the stack in our DFT code, 10 runs (233 atoms): 257 to 367 s each on 16 vCPUs (AMD EPYC)."]}